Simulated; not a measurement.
{"formula": "MgPdZn4", "space_group": "F-43m", "property": "electric field gradients and quadrupole couplings", "method": {"name": "r²SCAN", "program": "dft", "known_error": "In our tests on 74 crystals, 83 quadrupole couplings of various elements lay typically 10% from the measured ones, and within 25% four times in five, though small ones can be far off."}, "notes": ["The gradients are for atoms at rest. Vzz is the tensor's principal value of largest size. A coupling is the size of eQVzz/h, for the isotope's tabulated quadrupole moment Q (Stone, IAEA, INDC(NDS)-0833, 2021)."], "values": {"sites": {"Mg": {"Vzz_1e21_V_per_m2": 0.0}, "Pd": {"Vzz_1e21_V_per_m2": 0.0}, "Zn": {"Vzz_1e21_V_per_m2": -2.63, "asymmetry": 0.0, "Vzz_axis": "along ⟨111⟩", "isotope": "67Zn", "quadrupole_coupling_size_MHz": 7.74, "highest_NQR_line_MHz": 2.32}}}, "structure": {"cell": {"a": 7.033}, "sites": [["Mg", "4a", 0, 0, 0], ["Pd", "4c", 0.25, 0.25, 0.25], ["Zn", "16e", 0.6244, 0.6244, 0.6244]], "relaxed_in": "r²SCAN", "starting_structure": "a calculated one from the Alexandria database"}, "ground_state": {"method": "r²SCAN", "program": "dft", "energy_above_hull_meV_per_atom": 27, "magnetic_order": "none"}, "notes_on_the_results": {"notes": ["Among the atoms of Zn, Vzz lies along 4 different directions."]}, "run_times": {"this_property": ["r²SCAN single point with electric field gradients, 2 runs (6 atoms): 13 s (13×13×13 k-mesh) and 17 s (17×17×17 k-mesh) on 4 vCPUs (AMD EPYC)."]}}